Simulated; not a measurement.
{"formula": "Cs3KZn2Cl8", "space_group": "P-3m1", "property": "electric field gradients and quadrupole couplings", "method": {"name": "r²SCAN+rVV10", "program": "dft", "known_error": "In our tests on 74 crystals, 83 quadrupole couplings of various elements lay typically 10% from the measured ones, and within 25% four times in five, though small ones can be far off."}, "notes": ["The gradients are for atoms at rest. Vzz is the tensor's principal value of largest size. A coupling is the size of eQVzz/h, for the isotope's tabulated quadrupole moment Q (Stone, IAEA, INDC(NDS)-0833, 2021). A site's number counts its element's sites in the structure's order.", "The remaining notes are on the crystal's structure and ground state.", "The gap of a halide in r²SCAN+rVV10 is typically 25 to 35% too narrow, by our tests."], "values": {"sites": {"Cs1": {"Vzz_1e21_V_per_m2": -4.88, "asymmetry": 0.0, "isotope": "133Cs", "quadrupole_coupling_size_MHz": 0.405, "highest_NQR_line_MHz": 0.087}, "Cs2": {"Vzz_1e21_V_per_m2": -3.66, "asymmetry": 0.0, "isotope": "133Cs", "quadrupole_coupling_size_MHz": 0.303, "highest_NQR_line_MHz": 0.065}, "K": {"Vzz_1e21_V_per_m2": -1.3, "asymmetry": 0.0, "isotope": "39K", "quadrupole_coupling_size_MHz": 1.9, "highest_NQR_line_MHz": 0.949}, "Zn": {"Vzz_1e21_V_per_m2": -3.61, "asymmetry": 0.0, "isotope": "67Zn", "quadrupole_coupling_size_MHz": 10.6, "highest_NQR_line_MHz": 3.19}, "Cl1": {"Vzz_1e21_V_per_m2": 12.0, "asymmetry": 0.0, "Vzz_axis": "along c (towards a neighbouring Zn)", "isotope": "35Cl", "quadrupole_coupling_size_MHz": 23.8, "highest_NQR_line_MHz": 11.9}, "Cl2": {"Vzz_1e21_V_per_m2": 8.43, "asymmetry": 0.01, "Vzz_axis": "towards a neighbouring Zn", "isotope": "35Cl", "quadrupole_coupling_size_MHz": 16.7, "highest_NQR_line_MHz": 8.33}}}, "structure": {"cell": {"a": 7.4, "c": 9.597}, "sites": [["Cs", "1a", 0, 0, 0], ["Cs", "2d", "1/3", "2/3", 0.3731], ["K", "1b", 0, 0, 0.5], ["Zn", "2d", "1/3", "2/3", 0.8012], ["Cl", "2d", "1/3", "2/3", 0.0301], ["Cl", "6i", 0.1725, 0.8275, 0.7004]], "relaxed_in": "r²SCAN+rVV10", "starting_structure": "a calculated one from the Alexandria database"}, "ground_state": {"method": "r²SCAN+rVV10", "program": "dft", "energy_above_hull_meV_per_atom": 33, "magnetic_order": "none"}, "notes_on_the_results": {"notes": ["By Löwdin's projections, Cl1's p orbital along the axis of Vzz holds 1.76 electrons, and the two across it 1.94 each on average; Cl2's p orbital along the axis of Vzz holds 1.83 electrons, and the two across it 1.90 each on average. These counts move charge from anions to cations, so they compare only between sites with like neighbours, and to about 0.03 electron. In our tests an imbalance of under 0.2 electron followed the gradient poorly."]}, "run_times": {"this_property": ["r²SCAN+rVV10 single point with electric field gradients (14 atoms, 100 k-points): 21 s on 4 vCPUs (Intel Xeon).", "r²SCAN+rVV10 single point (14 atoms, 100 k-points): 25 s on 4 vCPUs (Intel Xeon).", "Together these used 3.1 vCPU-minutes."]}}